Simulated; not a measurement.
{"formula": "SrF2", "space_group": "Fm-3m", "property": "the elastic constants, and the bulk, shear and Young's moduli", "method": {"name": "small strains, starting from the crystal as relaxed in revPBE+D3", "program": "our DFT code", "run_in": "revPBE+D3", "as_run": ["Our DFT code strained the relaxed crystal, in revPBE+D3."], "in_general": "The cell is strained slightly along each independent direction, its atoms are relaxed, and the elastic constants are read from the stresses, in the ground state's own method and magnetic order. The moduli are Hill's means for a dense polycrystal at 0 K. They say how a perfect crystal gives at first, and nothing of when it yields or breaks. Our DFT code, VASP or ABINIT gives the forces and stresses, and our own scripts fit the constants to them. Outside our DFT code they also relax the atoms, and they correct VASP's stress for its cutoff."}, "notes": ["Our DFT code strained the relaxed crystal, in revPBE+D3."], "values": {"bulk_modulus_in_GPa": 62, "shear_modulus_in_GPa": 31, "Young's_modulus_in_GPa": 79}, "structure": {"cell": {"a": 5.859}, "sites": [["Sr", "4a", 0, 0, 0], ["F", "8c", 0.25, 0.25, 0.25]], "relaxed_in": "revPBE+D3", "starting_structure": "a measured one from the Crystallography Open Database"}, "notes_on_the_results": {"notes": ["Elastic constants in GPa (atoms relaxed under strains of about 1%): C₁₁ = 112, C₁₂ = 36.9, C₄₄ = 26.8.", "A polycrystal, by Hill's mean: bulk modulus 62.1 GPa, shear modulus 30.8 GPa, Young's modulus 79.2 GPa, Poisson's ratio 0.29."]}, "run_times": {"this_calculation": ["Our DFT code, revPBE+D3 relaxation in a fixed cell for the elastic constants, 2 runs (3 atoms, 7×7×7 k-mesh, 3 steps): 3 s each on 4 vCPUs (Intel Xeon)."]}}